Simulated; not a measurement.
{"material": "amorphous Nb₀.₇Zr₀.₃O₂.₀₁N₀.₂₂ on GaN", "family": "amorphous insulators on GaN and silicon carbide", "design": {"channel": "GaN", "host": "Nb", "guest": "Zr", "share": 0.3, "nitrogen": 0.1}, "what": "one periodic stack of amorphous Nb₀.₇Zr₀.₃O₂.₀₁N₀.₂₂ and GaN(0001), with two interfaces", "formula": "Ga120Nb23Zr10H18N129O73", "method": "Quenched from the melt with the learned potential PET-MAD, and partly relaxed in r²SCAN with the channel's inner planes held. The barriers use this stack's line-up, HSE06 edges for the channel, and dielectric-dependent PBE0 edges for the vibrating glass. The channel is two mirrored halves, whose backs are capped with hydrogen and face each other across a gap.", "check_against_measurements": {"summary": "Barriers for holes were compared with 18 photoemission values from three groups, mostly of simple oxides on GaN. A change of insulator within one group's values was 0.63 eV off, against 1.03 eV for predicting no change, but among the metal oxides alone it was hardly better than predicting no change. Barriers for electrons failed the same check (1.6 eV off, no better than no change), and oxynitrides, the interface's own dipole and the other properties are unchecked.", "properties": {"barrier for holes": {"bar": "missed, with an error in a change of 0.63 eV, where 0.5 was allowed and predicting no change gives 1.03", "least_change_taken_as_resolved": "0.65 eV"}}, "failed": {"barrier for electrons": "an error in a change of 1.63 eV, against a bar of 0.50 and 1.60 for predicting no change"}}, "known_limit": "Against 12 measured cases on GaN and SiC, ten of this method's conduction edges were within about 0.8 eV, as often high as low. MgO's was about 3 eV too low, and that of an oxide of Al and Ti 1.5 eV too high. So a change in the barrier for electrons between insulators was no better than predicting none.", "caveats": ["By our own rule, a cell is partly crystallised if its cations' strongest Bragg peak is over half a perfect crystal's. Glassy ones have 0.15 to 0.4 of it, and some lie between.", "The hybrid's gaps of these glasses can miss those of real films by about 2 eV either way. Silica's is 9.9 eV against a measured 8.9 (Afanas'ev and Stesmans, 2000), and MgO's barriers on GaN are 2.3 eV for holes and 0.1 for electrons, against a measured 1.2 and 2.8 (Supardan and colleagues, 2019)."], "quench_ps": 13.8, "partly_crystallised": false, "strongest_bragg_peak_of_the_cations": 0.247, "barriers_ev": {"electrons": 0.439, "holes": 0.711}, "r2scan_gap_at_one_k_point_ev": 2.162, "largest_force_left_ev_angstrom": 0.267, "structure_from_learned_potential": {"lattice_angstrom": [[9.567, 5.524, 0.0], [-9.567, 5.524, 0.0], [0.0, 0.0, 47.101]], "sites_fractional": [["Ga", 0.0032, 0.5042, 0.5919], ["Ga", 0.1665, 0.8355, 0.5983], ["Ga", 0.0001, 0.0026, 0.5964], ["Ga", 0.1702, 0.3367, 0.598], ["Ga", 0.337, 0.6721, 0.5957], ["Ga", 0.3397, 0.1733, 0.5984], ["Ga", 0.5011, 0.5046, 0.5972], ["Ga", 0.6684, 0.8406, 0.5938], ["Ga", 0.5024, 0.0055, 0.5946], ["Ga", 0.6689, 0.3393, 0.5915], ["Ga", 0.8333, 0.6721, 0.5974], ["Ga", 0.8377, 0.1708, 0.5962], ["N", 0.1712, 0.673, 0.5821], ["N", 0.3331, 0.0043, 0.5835], ["N", 0.1707, 0.1696, 0.5842], ["N", 0.3331, 0.5025, 0.583], ["N", 0.5015, 0.8393, 0.5811], ["N", 0.4995, 0.3378, 0.5818], ["N", 0.6666, 0.6703, 0.5827], ["N", 0.8368, 0.0058, 0.5813], ["N", 0.6717, 0.1709, 0.5818], ["N", 0.8358, 0.5083, 0.5807], ["N", 0.0007, 0.8361, 0.583], ["N", 0.0052, 0.3357, 0.5822], ["Ga", 0.1683, 0.6688, 0.5406], ["Ga", 0.3325, 0.0006, 0.5414], ["Ga", 0.1675, 0.1671, 0.5417], ["Ga", 0.333, 0.4999, 0.5413], ["Ga", 0.5001, 0.8339, 0.5401], ["Ga", 0.4984, 0.3336, 0.5405], ["Ga", 0.6667, 0.6664, 0.541], ["Ga", 0.8342, 0.0009, 0.5403], ["Ga", 0.6677, 0.1664, 0.5402], ["Ga", 0.8337, 0.5021, 0.5398], ["Ga", 0.0001, 0.8334, 0.5414], ["Ga", 0.0011, 0.3327, 0.5406], ["N", 0.0, 0.5, 0.527], ["N", 0.1667, 0.8333, 0.527], ["N", 0.0, 0.0, 0.527], ["N", 0.1667, 0.3333, 0.527], ["N", 0.3333, 0.6667, 0.527], ["N", 0.3333, 0.1667, 0.527], ["N", 0.5, 0.5, 0.527], ["N", 0.6667, 0.8333, 0.527], ["N", 0.5, 0.0, 0.527], ["N", 0.6667, 0.3333, 0.527], ["N", 0.8333, 0.6667, 0.527], ["N", 0.8333, 0.1667, 0.527], ["Ga", 0.0, 0.5, 0.4854], ["Ga", 0.1667, 0.8333, 0.4854], ["Ga", 0.0, 0.0, 0.4854], ["Ga", 0.1667, 0.3333, 0.4854], ["Ga", 0.3333, 0.6667, 0.4854], ["Ga", 0.3333, 0.1667, 0.4854], ["Ga", 0.5, 0.5, 0.4854], ["Ga", 0.6667, 0.8333, 0.4854], ["Ga", 0.5, 0.0, 0.4854], ["Ga", 0.6667, 0.3333, 0.4854], ["Ga", 0.8333, 0.6667, 0.4854], ["Ga", 0.8333, 0.1667, 0.4854], ["N", 0.1667, 0.6667, 0.4718], ["N", 0.3333, 1.0, 0.4718], ["N", 0.1667, 0.1667, 0.4718], ["N", 0.3333, 0.5, 0.4718], ["N", 0.5, 0.8333, 0.4718], ["N", 0.5, 0.3333, 0.4718], ["N", 0.6667, 0.6667, 0.4718], ["N", 0.8333, 1.0, 0.4718], ["N", 0.6667, 0.1667, 0.4718], ["N", 0.8333, 0.5, 0.4718], ["N", 0.0, 0.8333, 0.4718], ["N", 1.0, 0.3333, 0.4718], ["Ga", 0.1667, 0.6667, 0.4303], ["Ga", 0.3333, 1.0, 0.4303], ["Ga", 0.1667, 0.1667, 0.4303], ["Ga", 0.3333, 0.5, 0.4303], ["Ga", 0.5, 0.8333, 0.4303], ["Ga", 0.5, 0.3333, 0.4303], ["Ga", 0.6667, 0.6667, 0.4303], ["Ga", 0.8333, 1.0, 0.4303], ["Ga", 0.6667, 0.1667, 0.4303], ["Ga", 0.8333, 0.5, 0.4303], ["Ga", 0.0, 0.8333, 0.4303], ["Ga", 1.0, 0.3333, 0.4303], ["N", 0.0, 0.5, 0.4167], ["N", 0.1667, 0.8333, 0.4167], ["N", 0.0, 0.0, 0.4167], ["N", 0.1667, 0.3333, 0.4167], ["N", 0.3333, 0.6667, 0.4167], ["N", 0.3333, 0.1667, 0.4167], ["N", 0.5, 0.5, 0.4167], ["N", 0.6667, 0.8333, 0.4167], ["N", 0.5, 0.0, 0.4167], ["N", 0.6667, 0.3333, 0.4167], ["N", 0.8333, 0.6667, 0.4167], ["N", 0.8333, 0.1667, 0.4167], ["Ga", 0.0, 0.5, 0.3751], ["Ga", 0.1667, 0.8333, 0.3751], ["Ga", 0.0, 0.0, 0.3751], ["Ga", 0.1667, 0.3333, 0.3751], ["Ga", 0.3333, 0.6667, 0.3751], ["Ga", 0.3333, 0.1667, 0.3751], ["Ga", 0.5, 0.5, 0.3751], ["Ga", 0.6667, 0.8333, 0.3751], ["Ga", 0.5, 0.0, 0.3751], ["Ga", 0.6667, 0.3333, 0.3751], ["Ga", 0.8333, 0.6667, 0.3751], ["Ga", 0.8333, 0.1667, 0.3751], ["N", 0.1667, 0.6667, 0.3615], ["N", 0.3333, 1.0, 0.3615], ["N", 0.1667, 0.1667, 0.3615], ["N", 0.3333, 0.5, 0.3615], ["N", 0.5, 0.8333, 0.3615], ["N", 0.5, 0.3333, 0.3615], ["N", 0.6667, 0.6667, 0.3615], ["N", 0.8333, 1.0, 0.3615], ["N", 0.6667, 0.1667, 0.3615], ["N", 0.8333, 0.5, 0.3615], ["N", 0.0, 0.8333, 0.3615], ["N", 1.0, 0.3333, 0.3615], ["H", 0.3333, 1.0, 0.3399], ["H", 0.1667, 0.1667, 0.3399], ["H", 0.3333, 0.5, 0.3399], ["H", 0.5, 0.8333, 0.3399], ["H", 0.6667, 0.6667, 0.3399], ["H", 0.6667, 0.1667, 0.3399], ["H", 0.8333, 0.5, 0.3399], ["H", 0.0, 0.8333, 0.3399], ["H", 1.0, 0.3333, 0.3399], ["Ga", 0.9996, 0.5003, 0.0005], ["Ga", 0.1646, 0.8377, 0.0009], ["Ga", 0.9972, 0.9973, 0.9983], ["Ga", 0.168, 0.3394, 0.9969], ["Ga", 0.3346, 0.6686, 0.9993], ["Ga", 0.3301, 0.1722, 0.9975], ["Ga", 0.4975, 0.5012, 0.9998], ["Ga", 0.6674, 0.8299, 0.0056], ["Ga", 0.5006, 0.0027, 0.0071], ["Ga", 0.6672, 0.3395, 0.9983], ["Ga", 0.8366, 0.6653, 0.9977], ["Ga", 0.8314, 0.1657, 0.9997], ["N", 0.1684, 0.6715, 0.0132], ["N", 0.3346, 0.0067, 0.013], ["N", 0.1616, 0.1674, 0.0118], ["N", 0.3314, 0.5023, 0.014], ["N", 0.4989, 0.8346, 0.0148], ["N", 0.498, 0.3335, 0.0128], ["N", 0.6687, 0.6616, 0.0142], ["N", 0.834, 0.0018, 0.0144], ["N", 0.6673, 0.1713, 0.0132], ["N", 0.8345, 0.4999, 0.0138], ["N", 0.9965, 0.8341, 0.0141], ["N", 0.9984, 0.3307, 0.0128], ["Ga", 0.167, 0.6672, 0.0548], ["Ga", 0.3316, 0.0014, 0.0555], ["Ga", 0.1656, 0.167, 0.0538], ["Ga", 0.3327, 0.4995, 0.0549], ["Ga", 0.4988, 0.8317, 0.0565], ["Ga", 0.4997, 0.3331, 0.0543], ["Ga", 0.6674, 0.6639, 0.0554], ["Ga", 0.8354, 0.0015, 0.0555], ["Ga", 0.6691, 0.1698, 0.0555], ["Ga", 0.8337, 0.5005, 0.0548], ["Ga", 0.9982, 0.8332, 0.0549], ["Ga", 0.0009, 0.3331, 0.0545], ["N", 0.0, 0.5, 0.0687], ["N", 0.1667, 0.8333, 0.0687], ["N", 0.0, 0.0, 0.0687], ["N", 0.1667, 0.3333, 0.0687], ["N", 0.3333, 0.6667, 0.0687], ["N", 0.3333, 0.1667, 0.0687], ["N", 0.5, 0.5, 0.0687], ["N", 0.6667, 0.8333, 0.0687], ["N", 0.5, 0.0, 0.0687], ["N", 0.6667, 0.3333, 0.0687], ["N", 0.8333, 0.6667, 0.0687], ["N", 0.8333, 0.1667, 0.0687], ["Ga", 0.0, 0.5, 0.1103], ["Ga", 0.1667, 0.8333, 0.1103], ["Ga", 0.0, 0.0, 0.1103], ["Ga", 0.1667, 0.3333, 0.1103], ["Ga", 0.3333, 0.6667, 0.1103], ["Ga", 0.3333, 0.1667, 0.1103], ["Ga", 0.5, 0.5, 0.1103], ["Ga", 0.6667, 0.8333, 0.1103], ["Ga", 0.5, 0.0, 0.1103], ["Ga", 0.6667, 0.3333, 0.1103], ["Ga", 0.8333, 0.6667, 0.1103], ["Ga", 0.8333, 0.1667, 0.1103], ["N", 0.1667, 0.6667, 0.1239], ["N", 0.3333, 1.0, 0.1239], ["N", 0.1667, 0.1667, 0.1239], ["N", 0.3333, 0.5, 0.1239], ["N", 0.5, 0.8333, 0.1239], ["N", 0.5, 0.3333, 0.1239], ["N", 0.6667, 0.6667, 0.1239], ["N", 0.8333, 1.0, 0.1239], ["N", 0.6667, 0.1667, 0.1239], ["N", 0.8333, 0.5, 0.1239], ["N", 0.0, 0.8333, 0.1239], ["N", 1.0, 0.3333, 0.1239], ["Ga", 0.1667, 0.6667, 0.1654], ["Ga", 0.3333, 1.0, 0.1654], ["Ga", 0.1667, 0.1667, 0.1654], ["Ga", 0.3333, 0.5, 0.1654], ["Ga", 0.5, 0.8333, 0.1654], ["Ga", 0.5, 0.3333, 0.1654], ["Ga", 0.6667, 0.6667, 0.1654], ["Ga", 0.8333, 1.0, 0.1654], ["Ga", 0.6667, 0.1667, 0.1654], ["Ga", 0.8333, 0.5, 0.1654], ["Ga", 0.0, 0.8333, 0.1654], ["Ga", 1.0, 0.3333, 0.1654], ["N", 0.0, 0.5, 0.179], ["N", 0.1667, 0.8333, 0.179], ["N", 0.0, 0.0, 0.179], ["N", 0.1667, 0.3333, 0.179], ["N", 0.3333, 0.6667, 0.179], ["N", 0.3333, 0.1667, 0.179], ["N", 0.5, 0.5, 0.179], ["N", 0.6667, 0.8333, 0.179], ["N", 0.5, 0.0, 0.179], ["N", 0.6667, 0.3333, 0.179], ["N", 0.8333, 0.6667, 0.179], ["N", 0.8333, 0.1667, 0.179], ["Ga", 0.0, 0.5, 0.2206], ["Ga", 0.1667, 0.8333, 0.2206], ["Ga", 0.0, 0.0, 0.2206], ["Ga", 0.1667, 0.3333, 0.2206], ["Ga", 0.3333, 0.6667, 0.2206], ["Ga", 0.3333, 0.1667, 0.2206], ["Ga", 0.5, 0.5, 0.2206], ["Ga", 0.6667, 0.8333, 0.2206], ["Ga", 0.5, 0.0, 0.2206], ["Ga", 0.6667, 0.3333, 0.2206], ["Ga", 0.8333, 0.6667, 0.2206], ["Ga", 0.8333, 0.1667, 0.2206], ["N", 0.1667, 0.6667, 0.2342], ["N", 0.3333, 1.0, 0.2342], ["N", 0.1667, 0.1667, 0.2342], ["N", 0.3333, 0.5, 0.2342], ["N", 0.5, 0.8333, 0.2342], ["N", 0.5, 0.3333, 0.2342], ["N", 0.6667, 0.6667, 0.2342], ["N", 0.8333, 1.0, 0.2342], ["N", 0.6667, 0.1667, 0.2342], ["N", 0.8333, 0.5, 0.2342], ["N", 0.0, 0.8333, 0.2342], ["N", 1.0, 0.3333, 0.2342], ["H", 0.3333, 1.0, 0.2558], ["H", 0.1667, 0.1667, 0.2558], ["H", 0.3333, 0.5, 0.2558], ["H", 0.5, 0.8333, 0.2558], ["H", 0.6667, 0.6667, 0.2558], ["H", 0.6667, 0.1667, 0.2558], ["H", 0.8333, 0.5, 0.2558], ["H", 0.0, 0.8333, 0.2558], ["H", 1.0, 0.3333, 0.2558], ["O", 0.4186, 0.1109, 0.7927], ["O", 0.4836, 0.8452, 0.7298], ["Nb", 0.5202, 0.4013, 0.728], ["O", 0.103, 0.4549, 0.9031], ["O", 0.3422, 0.7855, 0.8072], ["Nb", 0.6761, 0.0291, 0.8238], ["O", 0.4937, 0.371, 0.917], ["Nb", 0.6686, 0.3057, 0.8559], ["O", 0.974, 0.5875, 0.6833], ["O", 0.0764, 0.7446, 0.8548], ["O", 0.9887, 0.3192, 0.6878], ["O", 0.9125, 0.029, 0.686], ["O", 0.857, 0.7139, 0.7836], ["O", 0.9793, 0.4942, 0.6307], ["Nb", 0.8486, 0.5113, 0.6508], ["O", 0.8967, 0.6118, 0.9028], ["O", 0.6236, 0.7912, 0.683], ["O", 0.0762, 0.5431, 0.8085], ["O", 0.0364, 0.2923, 0.7779], ["O", 0.795, 0.412, 0.7869], ["Nb", 0.4917, 0.4423, 0.8084], ["O", 0.7883, 0.118, 0.961], ["Zr", 0.5811, 0.6806, 0.856], ["O", 0.1495, 0.7037, 0.9267], ["N", 0.6565, 0.8697, 0.9147], ["O", 0.4384, 0.5016, 0.7015], ["Nb", 0.1782, 0.5547, 0.937], ["N", 0.6632, 0.5929, 0.7343], ["Nb", 0.1769, 0.2467, 0.7716], ["Nb", 0.7925, 0.5446, 0.7599], ["O", 0.6779, 0.3584, 0.9604], ["Zr", 0.932, 0.3311, 0.8118], ["O", 0.9965, 0.8774, 0.9041], ["O", 0.0959, 0.3533, 0.8446], ["O", 0.2845, 0.8407, 0.7547], ["Nb", 0.3967, 0.9573, 0.713], ["O", 0.1444, 0.085, 0.7917], ["O", 0.9719, 0.9976, 0.6353], ["O", 0.8486, 0.4009, 0.8431], ["O", 0.8571, 0.1461, 0.8343], ["O", 0.6593, 0.8175, 0.9666], ["Nb", 0.9295, 0.7454, 0.8747], ["Nb", 0.4249, 0.7879, 0.7702], ["O", 0.479, 0.4906, 0.6359], ["O", 0.3111, 0.2063, 0.9597], ["O", 0.3701, 0.7018, 0.6339], ["Zr", 0.5023, 0.8499, 0.6568], ["O", 0.3119, 0.7865, 0.6852], ["Nb", 0.0251, 0.7753, 0.9368], ["Nb", 0.1358, 0.7881, 0.6751], ["O", 0.3551, 0.6831, 0.9602], ["N", 0.8694, 0.6584, 0.9583], ["Nb", 0.8398, 0.0683, 0.7535], ["O", 0.8692, 0.1831, 0.6356], ["Nb", 0.9632, 0.8903, 0.8013], ["Zr", 0.8199, 0.846, 0.6585], ["O", 0.553, 0.3687, 0.8374], ["O", 0.7393, 0.6527, 0.8648], ["O", 0.8062, 0.2001, 0.7337], ["Zr", 0.3633, 0.3628, 0.6645], ["Nb", 0.2579, 0.9812, 0.7736], ["Nb", 0.2134, 0.4293, 0.8738], ["O", 0.4023, 0.5024, 0.8587], ["Zr", 0.5446, 0.2, 0.6589], ["N", 0.2452, 0.9771, 0.6966], ["O", 0.033, 0.4933, 0.9627], ["O", 0.6737, 0.8631, 0.633], ["O", 0.1576, 0.887, 0.9641], ["O", 0.2511, 0.6285, 0.8588], ["O", 0.3798, 0.2026, 0.6384], ["N", 0.5578, 0.4014, 0.7752], ["O", 0.3178, 0.2991, 0.7443], ["O", 0.8697, 0.9846, 0.7893], ["Nb", 0.0889, 0.0217, 0.7065], ["N", 0.6766, 0.3592, 0.7336], ["O", 0.7413, 0.901, 0.7372], ["O", 0.5916, 0.9157, 0.7858], ["O", 0.951, 0.9707, 0.9588], ["O", 0.658, 0.6339, 0.9201], ["O", 0.6767, 0.3486, 0.6308], ["O", 0.6173, 0.8685, 0.847], ["O", 0.1736, 0.3195, 0.639], ["O", 0.1961, 0.3822, 0.9581], ["O", 0.2996, 0.3692, 0.8001], ["O", 0.5174, 0.0225, 0.6344], ["O", 0.9351, 0.8741, 0.8388], ["O", 0.9792, 0.8436, 0.6883], ["Nb", 0.1834, 0.6903, 0.8309], ["Zr", 0.8646, 0.3826, 0.7123], ["N", 0.1527, 0.822, 0.6385], ["O", 0.6876, 0.3304, 0.8945], ["O", 0.7432, 0.3495, 0.6785], ["O", 0.4836, 0.5137, 0.9613], ["O", 0.3659, 0.5615, 0.9148], ["Nb", 0.9993, 0.1992, 0.6624], ["Nb", 0.5381, 0.6876, 0.9337], ["Nb", 0.7916, 0.9709, 0.9433], ["O", 0.9399, 0.5562, 0.7393], ["O", 0.4821, 0.2992, 0.6893], ["O", 0.1368, 0.9762, 0.7439], ["O", 0.2196, 0.2919, 0.9], ["N", 0.5943, 0.1212, 0.8416], ["N", 0.8196, 0.6635, 0.6393], ["Nb", 0.3336, 0.344, 0.9339], ["O", 0.7532, 0.1658, 0.7877], ["O", 0.585, 0.6336, 0.8149], ["O", 0.4338, 0.633, 0.7603], ["O", 0.4519, 0.0997, 0.741], ["Zr", 0.7037, 0.4696, 0.9266], ["Zr", 0.6124, 0.2318, 0.7707], ["Zr", 0.5626, 0.7014, 0.7211], ["O", 0.5439, 0.0475, 0.687], ["O", 0.1758, 0.1906, 0.6853], ["O", 0.0222, 0.1191, 0.7389], ["O", 0.1327, 0.8557, 0.8007]]}, "structure_after_r2scan": {"lattice_angstrom": [[9.567, 5.524, 0.0], [-9.567, 5.524, 0.0], [0.0, 0.0, 47.101]], "sites_fractional": [["Ga", 0.003, 0.5005, 0.592], ["Ga", 0.1667, 0.8319, 0.5989], ["Ga", 0.9997, 0.9984, 0.5963], ["Ga", 0.1701, 0.3321, 0.5983], ["Ga", 0.337, 0.6687, 0.5956], ["Ga", 0.3406, 0.1689, 0.5985], ["Ga", 0.5004, 0.5002, 0.5973], ["Ga", 0.6686, 0.8369, 0.5941], ["Ga", 0.5031, 0.001, 0.5948], ["Ga", 0.6685, 0.3352, 0.5921], ["Ga", 0.8331, 0.6667, 0.5978], ["Ga", 0.8378, 0.1673, 0.596], ["N", 0.1708, 0.6698, 0.5822], ["N", 0.3336, 0.0, 0.5836], ["N", 0.1711, 0.1659, 0.5842], ["N", 0.3326, 0.4986, 0.5832], ["N", 0.5021, 0.8355, 0.581], ["N", 0.4999, 0.3345, 0.5818], ["N", 0.6666, 0.6665, 0.5829], ["N", 0.8366, 0.0024, 0.5813], ["N", 0.6718, 0.1677, 0.5817], ["N", 0.8354, 0.5039, 0.5808], ["N", 0.0008, 0.832, 0.5832], ["N", 0.0057, 0.3323, 0.5823], ["Ga", 0.1683, 0.6686, 0.5408], ["Ga", 0.3325, 0.0001, 0.5416], ["Ga", 0.1676, 0.1667, 0.5418], ["Ga", 0.3328, 0.4994, 0.5414], ["Ga", 0.5003, 0.8336, 0.5402], ["Ga", 0.4987, 0.3333, 0.5407], ["Ga", 0.6667, 0.666, 0.5412], ["Ga", 0.8341, 0.0005, 0.5404], ["Ga", 0.6677, 0.1662, 0.5403], ["Ga", 0.8335, 0.5017, 0.5399], ["Ga", 0.0001, 0.8328, 0.5415], ["Ga", 0.0013, 0.3323, 0.5407], ["N", 0.0, 0.5, 0.527], ["N", 0.1667, 0.8333, 0.527], ["N", 0.0, 0.0, 0.527], ["N", 0.1667, 0.3333, 0.527], ["N", 0.3333, 0.6667, 0.527], ["N", 0.3333, 0.1667, 0.527], ["N", 0.5, 0.5, 0.527], ["N", 0.6667, 0.8333, 0.527], ["N", 0.5, 0.0, 0.527], ["N", 0.6667, 0.3333, 0.527], ["N", 0.8333, 0.6667, 0.527], ["N", 0.8333, 0.1667, 0.527], ["Ga", 0.0, 0.5, 0.4854], ["Ga", 0.1667, 0.8333, 0.4854], ["Ga", 0.0, 0.0, 0.4854], ["Ga", 0.1667, 0.3333, 0.4854], ["Ga", 0.3333, 0.6667, 0.4854], ["Ga", 0.3333, 0.1667, 0.4854], ["Ga", 0.5, 0.5, 0.4854], ["Ga", 0.6667, 0.8333, 0.4854], ["Ga", 0.5, 0.0, 0.4854], ["Ga", 0.6667, 0.3333, 0.4854], ["Ga", 0.8333, 0.6667, 0.4854], ["Ga", 0.8333, 0.1667, 0.4854], ["N", 0.1667, 0.6667, 0.4718], ["N", 0.3333, 1.0, 0.4718], ["N", 0.1667, 0.1667, 0.4718], ["N", 0.3333, 0.5, 0.4718], ["N", 0.5, 0.8333, 0.4718], ["N", 0.5, 0.3333, 0.4718], ["N", 0.6667, 0.6667, 0.4718], ["N", 0.8333, 1.0, 0.4718], ["N", 0.6667, 0.1667, 0.4718], ["N", 0.8333, 0.5, 0.4718], ["N", 0.0, 0.8333, 0.4718], ["N", 1.0, 0.3333, 0.4718], ["Ga", 0.1667, 0.6667, 0.4303], ["Ga", 0.3333, 1.0, 0.4303], ["Ga", 0.1667, 0.1667, 0.4303], ["Ga", 0.3333, 0.5, 0.4303], ["Ga", 0.5, 0.8333, 0.4303], ["Ga", 0.5, 0.3333, 0.4303], ["Ga", 0.6667, 0.6667, 0.4303], ["Ga", 0.8333, 1.0, 0.4303], ["Ga", 0.6667, 0.1667, 0.4303], ["Ga", 0.8333, 0.5, 0.4303], ["Ga", 0.0, 0.8333, 0.4303], ["Ga", 1.0, 0.3333, 0.4303], ["N", 0.0, 0.5, 0.4167], ["N", 0.1667, 0.8333, 0.4167], ["N", 0.0, 0.0, 0.4167], ["N", 0.1667, 0.3333, 0.4167], ["N", 0.3333, 0.6667, 0.4167], ["N", 0.3333, 0.1667, 0.4167], ["N", 0.5, 0.5, 0.4167], ["N", 0.6667, 0.8333, 0.4167], ["N", 0.5, 0.0, 0.4167], ["N", 0.6667, 0.3333, 0.4167], ["N", 0.8333, 0.6667, 0.4167], ["N", 0.8333, 0.1667, 0.4167], ["Ga", 0.0, 0.5, 0.3751], ["Ga", 0.1667, 0.8333, 0.3751], ["Ga", 0.0, 0.0, 0.3751], ["Ga", 0.1667, 0.3333, 0.3751], ["Ga", 0.3333, 0.6667, 0.3751], ["Ga", 0.3333, 0.1667, 0.3751], ["Ga", 0.5, 0.5, 0.3751], ["Ga", 0.6667, 0.8333, 0.3751], ["Ga", 0.5, 0.0, 0.3751], ["Ga", 0.6667, 0.3333, 0.3751], ["Ga", 0.8333, 0.6667, 0.3751], ["Ga", 0.8333, 0.1667, 0.3751], ["N", 0.1667, 0.6667, 0.3615], ["N", 0.3333, 1.0, 0.3615], ["N", 0.1667, 0.1667, 0.3615], ["N", 0.3333, 0.5, 0.3615], ["N", 0.5, 0.8333, 0.3615], ["N", 0.5, 0.3333, 0.3615], ["N", 0.6667, 0.6667, 0.3615], ["N", 0.8333, 1.0, 0.3615], ["N", 0.6667, 0.1667, 0.3615], ["N", 0.8333, 0.5, 0.3615], ["N", 0.0, 0.8333, 0.3615], ["N", 1.0, 0.3333, 0.3615], ["H", 0.3333, 1.0, 0.3399], ["H", 0.1667, 0.1667, 0.3399], ["H", 0.3333, 0.5, 0.3399], ["H", 0.5, 0.8333, 0.3399], ["H", 0.6667, 0.6667, 0.3399], ["H", 0.6667, 0.1667, 0.3399], ["H", 0.8333, 0.5, 0.3399], ["H", 0.0, 0.8333, 0.3399], ["H", 1.0, 0.3333, 0.3399], ["Ga", 0.9989, 0.4983, 0.0002], ["Ga", 0.1613, 0.8338, 0.0001], ["Ga", 0.9947, 0.9963, 0.9977], ["Ga", 0.1668, 0.3371, 0.9976], ["Ga", 0.3335, 0.667, 0.9984], ["Ga", 0.3291, 0.1699, 0.9986], ["Ga", 0.4985, 0.5007, 0.9986], ["Ga", 0.6655, 0.8267, 0.0052], ["Ga", 0.4997, 0.0019, 0.0064], ["Ga", 0.6654, 0.3373, 0.9983], ["Ga", 0.8333, 0.6632, 0.9967], ["Ga", 0.8273, 0.1632, 0.0003], ["N", 0.1682, 0.6694, 0.013], ["N", 0.3317, 0.0028, 0.0126], ["N", 0.16, 0.1655, 0.0121], ["N", 0.333, 0.502, 0.0134], ["N", 0.498, 0.8334, 0.0141], ["N", 0.497, 0.3333, 0.0128], ["N", 0.6669, 0.6595, 0.0142], ["N", 0.8313, 0.9991, 0.0143], ["N", 0.665, 0.1703, 0.0138], ["N", 0.8337, 0.4989, 0.0134], ["N", 0.9945, 0.8328, 0.0135], ["N", 0.9966, 0.3285, 0.0128], ["Ga", 0.167, 0.667, 0.0546], ["Ga", 0.3311, 0.0007, 0.0553], ["Ga", 0.1648, 0.1666, 0.054], ["Ga", 0.3335, 0.4998, 0.0545], ["Ga", 0.4986, 0.8316, 0.0561], ["Ga", 0.4997, 0.3338, 0.0543], ["Ga", 0.6672, 0.6633, 0.0552], ["Ga", 0.835, 0.001, 0.0554], ["Ga", 0.6684, 0.1695, 0.0557], ["Ga", 0.8335, 0.5006, 0.0545], ["Ga", 0.9976, 0.8329, 0.0545], ["Ga", 0.0005, 0.3329, 0.0545], ["N", 0.0, 0.5, 0.0687], ["N", 0.1667, 0.8333, 0.0687], ["N", 0.0, 0.0, 0.0687], ["N", 0.1667, 0.3333, 0.0687], ["N", 0.3333, 0.6667, 0.0687], ["N", 0.3333, 0.1667, 0.0687], ["N", 0.5, 0.5, 0.0687], ["N", 0.6667, 0.8333, 0.0687], ["N", 0.5, 0.0, 0.0687], ["N", 0.6667, 0.3333, 0.0687], ["N", 0.8333, 0.6667, 0.0687], ["N", 0.8333, 0.1667, 0.0687], ["Ga", 0.0, 0.5, 0.1103], ["Ga", 0.1667, 0.8333, 0.1103], ["Ga", 0.0, 0.0, 0.1103], ["Ga", 0.1667, 0.3333, 0.1103], ["Ga", 0.3333, 0.6667, 0.1103], ["Ga", 0.3333, 0.1667, 0.1103], ["Ga", 0.5, 0.5, 0.1103], ["Ga", 0.6667, 0.8333, 0.1103], ["Ga", 0.5, 0.0, 0.1103], ["Ga", 0.6667, 0.3333, 0.1103], ["Ga", 0.8333, 0.6667, 0.1103], ["Ga", 0.8333, 0.1667, 0.1103], ["N", 0.1667, 0.6667, 0.1239], ["N", 0.3333, 1.0, 0.1239], ["N", 0.1667, 0.1667, 0.1239], ["N", 0.3333, 0.5, 0.1239], ["N", 0.5, 0.8333, 0.1239], ["N", 0.5, 0.3333, 0.1239], ["N", 0.6667, 0.6667, 0.1239], ["N", 0.8333, 1.0, 0.1239], ["N", 0.6667, 0.1667, 0.1239], ["N", 0.8333, 0.5, 0.1239], ["N", 0.0, 0.8333, 0.1239], ["N", 1.0, 0.3333, 0.1239], ["Ga", 0.1667, 0.6667, 0.1654], ["Ga", 0.3333, 1.0, 0.1654], ["Ga", 0.1667, 0.1667, 0.1654], ["Ga", 0.3333, 0.5, 0.1654], ["Ga", 0.5, 0.8333, 0.1654], ["Ga", 0.5, 0.3333, 0.1654], ["Ga", 0.6667, 0.6667, 0.1654], ["Ga", 0.8333, 1.0, 0.1654], ["Ga", 0.6667, 0.1667, 0.1654], ["Ga", 0.8333, 0.5, 0.1654], ["Ga", 0.0, 0.8333, 0.1654], ["Ga", 1.0, 0.3333, 0.1654], ["N", 0.0, 0.5, 0.179], ["N", 0.1667, 0.8333, 0.179], ["N", 0.0, 0.0, 0.179], ["N", 0.1667, 0.3333, 0.179], ["N", 0.3333, 0.6667, 0.179], ["N", 0.3333, 0.1667, 0.179], ["N", 0.5, 0.5, 0.179], ["N", 0.6667, 0.8333, 0.179], ["N", 0.5, 0.0, 0.179], ["N", 0.6667, 0.3333, 0.179], ["N", 0.8333, 0.6667, 0.179], ["N", 0.8333, 0.1667, 0.179], ["Ga", 0.0, 0.5, 0.2206], ["Ga", 0.1667, 0.8333, 0.2206], ["Ga", 0.0, 0.0, 0.2206], ["Ga", 0.1667, 0.3333, 0.2206], ["Ga", 0.3333, 0.6667, 0.2206], ["Ga", 0.3333, 0.1667, 0.2206], ["Ga", 0.5, 0.5, 0.2206], ["Ga", 0.6667, 0.8333, 0.2206], ["Ga", 0.5, 0.0, 0.2206], ["Ga", 0.6667, 0.3333, 0.2206], ["Ga", 0.8333, 0.6667, 0.2206], ["Ga", 0.8333, 0.1667, 0.2206], ["N", 0.1667, 0.6667, 0.2342], ["N", 0.3333, 1.0, 0.2342], ["N", 0.1667, 0.1667, 0.2342], ["N", 0.3333, 0.5, 0.2342], ["N", 0.5, 0.8333, 0.2342], ["N", 0.5, 0.3333, 0.2342], ["N", 0.6667, 0.6667, 0.2342], ["N", 0.8333, 1.0, 0.2342], ["N", 0.6667, 0.1667, 0.2342], ["N", 0.8333, 0.5, 0.2342], ["N", 0.0, 0.8333, 0.2342], ["N", 1.0, 0.3333, 0.2342], ["H", 0.3333, 1.0, 0.2558], ["H", 0.1667, 0.1667, 0.2558], ["H", 0.3333, 0.5, 0.2558], ["H", 0.5, 0.8333, 0.2558], ["H", 0.6667, 0.6667, 0.2558], ["H", 0.6667, 0.1667, 0.2558], ["H", 0.8333, 0.5, 0.2558], ["H", 0.0, 0.8333, 0.2558], ["H", 1.0, 0.3333, 0.2558], ["O", 0.4365, 0.0606, 0.7936], ["O", 0.483, 0.8208, 0.7299], ["Nb", 0.5155, 0.3733, 0.729], ["O", 0.0918, 0.4292, 0.9041], ["O", 0.3245, 0.7281, 0.8045], ["Nb", 0.6624, 0.9679, 0.8294], ["O", 0.4793, 0.3515, 0.9156], ["Nb", 0.6523, 0.247, 0.8591], ["O", 0.9709, 0.5753, 0.6835], ["O", 0.0573, 0.6829, 0.8545], ["O", 0.9823, 0.2946, 0.6889], ["O", 0.9079, 0.0135, 0.6853], ["O", 0.865, 0.6813, 0.7848], ["O", 0.9766, 0.4851, 0.6305], ["Nb", 0.8464, 0.4984, 0.6515], ["O", 0.8868, 0.5774, 0.906], ["O", 0.6245, 0.7714, 0.6829], ["O", 0.0601, 0.4808, 0.8095], ["O", 0.026, 0.2228, 0.7807], ["O", 0.7879, 0.3773, 0.7863], ["Nb", 0.4805, 0.3802, 0.8091], ["O", 0.7669, 0.1082, 0.9626], ["Zr", 0.5774, 0.6149, 0.8612], ["O", 0.1495, 0.6902, 0.9232], ["N", 0.6415, 0.8655, 0.9164], ["O", 0.4413, 0.4804, 0.7012], ["Nb", 0.1739, 0.5454, 0.9358], ["N", 0.66, 0.5648, 0.7355], ["Nb", 0.1708, 0.1824, 0.7701], ["Nb", 0.7855, 0.5119, 0.7609], ["O", 0.6658, 0.3437, 0.9602], ["Zr", 0.9336, 0.2657, 0.8171], ["O", 0.985, 0.8396, 0.9027], ["O", 0.0893, 0.299, 0.8473], ["O", 0.2813, 0.8151, 0.754], ["Nb", 0.3927, 0.9326, 0.7146], ["O", 0.1525, 0.038, 0.7979], ["O", 0.9698, 0.987, 0.6351], ["O", 0.8279, 0.3295, 0.8434], ["O", 0.8462, 0.0759, 0.839], ["O", 0.6588, 0.8026, 0.9662], ["Nb", 0.92, 0.6966, 0.8737], ["Nb", 0.4257, 0.7564, 0.7698], ["O", 0.4754, 0.4781, 0.6358], ["O", 0.3091, 0.1916, 0.9606], ["O", 0.3718, 0.6975, 0.6336], ["Zr", 0.5042, 0.8392, 0.6576], ["O", 0.3068, 0.7689, 0.6851], ["Nb", 0.0088, 0.7468, 0.9355], ["Nb", 0.1333, 0.7728, 0.6754], ["O", 0.3558, 0.6761, 0.9592], ["N", 0.8444, 0.6483, 0.957], ["Nb", 0.8364, 0.0395, 0.7578], ["O", 0.8687, 0.173, 0.6353], ["Nb", 0.9682, 0.8521, 0.8046], ["Zr", 0.8177, 0.8326, 0.6589], ["O", 0.5332, 0.2933, 0.8375], ["O", 0.7393, 0.5777, 0.8611], ["O", 0.7904, 0.1746, 0.74], ["Zr", 0.3635, 0.3459, 0.6643], ["Nb", 0.2662, 0.9506, 0.7772], ["Nb", 0.2053, 0.3976, 0.8759], ["O", 0.388, 0.4489, 0.8622], ["Zr", 0.5477, 0.1845, 0.6598], ["N", 0.2386, 0.9558, 0.6994], ["O", 0.0319, 0.4938, 0.9626], ["O", 0.674, 0.8537, 0.6332], ["O", 0.1421, 0.8583, 0.9625], ["O", 0.2388, 0.5817, 0.8569], ["O", 0.3823, 0.1901, 0.6381], ["N", 0.5515, 0.3579, 0.7743], ["O", 0.3126, 0.2816, 0.7434], ["O", 0.8781, 0.9423, 0.7893], ["Nb", 0.0913, 0.0091, 0.7068], ["N", 0.674, 0.3318, 0.7327], ["O", 0.7373, 0.8784, 0.739], ["O", 0.5869, 0.872, 0.7891], ["O", 0.9462, 0.9772, 0.9587], ["O", 0.6268, 0.6183, 0.9083], ["O", 0.6752, 0.3382, 0.6312], ["O", 0.6073, 0.7987, 0.8496], ["O", 0.1715, 0.3051, 0.639], ["O", 0.1974, 0.3757, 0.9591], ["O", 0.2912, 0.3089, 0.7991], ["O", 0.5211, 0.0116, 0.6341], ["O", 0.9264, 0.8312, 0.8419], ["O", 0.9779, 0.8305, 0.6889], ["Nb", 0.1675, 0.6392, 0.8285], ["Zr", 0.8585, 0.3555, 0.7138], ["N", 0.1548, 0.8154, 0.639], ["O", 0.6758, 0.3044, 0.8964], ["O", 0.7451, 0.3297, 0.6785], ["O", 0.4969, 0.5094, 0.959], ["O", 0.3535, 0.5498, 0.9143], ["Nb", 0.9956, 0.1812, 0.6619], ["Nb", 0.5305, 0.6817, 0.9324], ["Nb", 0.7793, 0.9671, 0.9444], ["O", 0.935, 0.5274, 0.7396], ["O", 0.4788, 0.2768, 0.6892], ["O", 0.1719, 0.0075, 0.7483], ["O", 0.205, 0.2644, 0.9038], ["N", 0.5833, 0.0548, 0.8498], ["N", 0.8191, 0.6515, 0.6393], ["Nb", 0.3267, 0.3282, 0.9354], ["O", 0.7528, 0.1201, 0.7928], ["O", 0.5696, 0.5655, 0.8182], ["O", 0.4346, 0.604, 0.7588], ["O", 0.4548, 0.077, 0.741], ["Zr", 0.6851, 0.4517, 0.9265], ["Zr", 0.6307, 0.1982, 0.7694], ["Zr", 0.5643, 0.6756, 0.7212], ["O", 0.5377, 0.0239, 0.6871], ["O", 0.1725, 0.169, 0.6841], ["O", 0.0103, 0.0864, 0.7375], ["O", 0.1351, 0.8089, 0.8026]]}, "definitions": "The barrier for holes is the channel's valence edge less the insulator's, and that for electrons is the insulator's conduction edge less the channel's. By our own rule, the glass's valence edge passes over one filled level for every 20 anions, which in oxides usually puts it 0.2 to 0.7 eV under the highest, and with nitrogen can put it further. Its conduction edge passes over up to as many empty levels that are spread over fewer than ten atoms.", "run_times": ["r²SCAN and HSE06 on the channel's crystal (4 atoms): 11 s on 16 vCPUs (Intel Xeon).", "melt, quench and vibrations of the glass with PET-MAD, 6 runs (97 atoms): 1,250 to 1,860 s each on 4 vCPUs (AMD EPYC, Intel Xeon).", "r²SCAN relaxation of the glass in the DFT code, 6 runs (97 atoms): 239 to 805 s each on 16 vCPUs (AMD EPYC, Intel Xeon).", "levels of the glass in the DFT code, once with HSE06 and twice with dielectric-dependent PBE0, 6 runs (97 atoms): 203 to 1,897 s each on 16 vCPUs (AMD EPYC, Intel Xeon).", "melt and quench of the insulator on the channel with PET-MAD, 10 runs (283 atoms): 736 to 1,772 s each on 16 vCPUs (AMD EPYC, Intel Xeon).", "r²SCAN relaxation of the stack in the DFT code, 10 runs (373 atoms): 384 to 785 s each on 16 vCPUs (AMD EPYC, Intel Xeon)."]}